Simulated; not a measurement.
{"formula": "Sc2(HPO3)3", "space_group": "P6_3/m", "property": "relaxed structure and formation energy", "method": {"name": "r²SCAN", "program": "dft", "known_error": "On oxides and halides in our tests, it missed measured formation enthalpies by 0.07 eV per atom and volumes by 1% on average. Its competing phases and elements may have used any of our builds. Put on one zero, their energies agreed within 0.13 meV per atom in nine of ten, but about one magnetic run in fifty ended in another state."}, "notes": ["A learned potential took the relaxation's first steps, and DFT finished it. No distortion of lower symmetry was looked for, except any that an order of spins or orbitals brings, so the crystal may be unstable against one.", "The hull is built from a list of measured and predicted phases of these elements, in the same method. Most of those were relaxed by a learned potential and then loosely by DFT, which in a few left the potential's cell as it was.", "In our tests the cohesive energies of 22 transition metals missed by 0.4 eV per atom on average, and a compound carries its elements' errors in proportion.", "A label such as O1 counts that element's sites, in the structure's order.", "Our list of phases has no other structure of this formula, so none was compared.", "The gap in r²SCAN is typically 20 to 30% too narrow, by our tests."], "structure": {"cell": {"a": 8.375, "c": 7.716}, "sites": [["Sc", "4f", "1/3", "2/3", 0.0459], ["H", "6h", 0.0076, 0.1766, 0.25], ["P", "6h", 0.355, 0.0421, 0.25], ["O", "6h", 0.139, 0.4997, 0.25], ["O", "12i", 0.1511, 0.7118, 0.5853]], "relaxed_in": "r²SCAN", "before_relaxation": {"source": "a measured one from the Crystallography Open Database", "space_group": "P6_3/m", "cell": {"a": 8.305, "c": 7.697}, "sites": [["Sc", "4f", "1/3", "2/3", 0.0459], ["H", "6h", 0.011, 0.178, 0.25], ["P", "6h", 0.3518, 0.042, 0.25], ["O", "6h", 0.1407, 0.4969, 0.25], ["O", "12i", 0.1503, 0.7137, 0.5858]]}}, "values": {"formation_energy_eV_per_atom": -2.421, "energy_above_hull_meV_per_atom": 8, "cohesive_energy_eV_per_atom": 5.41, "band_gap_eV": 5.33, "gap_is_direct": false, "least_direct_gap_eV": 5.35, "density_g_per_cm3": 2.34, "volume_Å3_per_atom": 13.78, "magnetic_order": "none", "dimensions_of_bonding": 3, "is_polar": false, "nearest_neighbours_Å": {"H–P": 1.4, "P–O": 1.52, "Sc–O": 2.02}, "neighbours": {"Sc": "6 O (3 at 2.02 and 3 at 2.19 Å) [ScO₆ octahedron, angles 74 to 97°]", "H": "1 P at 1.40 Å", "P": "1 H at 1.40 Å and 3 O (2 at 1.52 and 1 at 1.54 Å)", "O1": "1 P at 1.54 Å and 2 Sc at 2.19 Å", "O2": "1 P at 1.52 Å and 1 Sc at 2.02 Å (P–O–Sc 149°)"}, "shortest_distances_of_other_pairs_Å": {"Sc–Sc": 3.15}, "lowest_mixture_of_other_formulas": [{"formula": "ScPO4", "space_group": "I4_1/amd", "share_of_atoms": 0.662, "formation_energy_eV_per_atom": -3.164, "structure_is_from": "the Materials Project"}, {"formula": "PH3", "space_group": "Pnma", "share_of_atoms": 0.176, "formation_energy_eV_per_atom": -0.032, "structure_is_from": "our own calculations"}, {"formula": "Sc(H2PO4)3", "space_group": "R3c", "share_of_atoms": 0.162, "formation_energy_eV_per_atom": -2.041, "structure_is_from": "the Materials Project"}], "energy_above_that_mixture_meV_per_atom": 8}, "measured": ["Measured at an unlisted temperature: a = 8.305 Å and c = 7.697 Å (Ewald et al., Zeitschrift für Kristallographie - New Crystal Structures 218, 377, 2003; COD 8100495). The relaxed volume is 1.9% larger. In the measured cell, the relaxed fractional coordinates put every atom within 0.04 Å of its measured place.", "Measured: volume 13.52 Å³/atom (293 K, diffraction)."], "notes_on_the_results": {"notes": ["Through its 6 O, Sc shares a face with 1 Sc, and corners with 6 P. Through its 1 H and 3 O, P shares corners with 4 Sc.", "The formation energy is relative to hcp Sc (ferromagnetic in r²SCAN, unlike the real metal; the moments lower that metal by about 40 meV per Sc atom), H₂ molecules, black P (measured enthalpies usually start from red P or else from white P, which lies higher) and O₂ molecules.", "The relaxed crystal is itself among the listed phases, one from the Materials Project, and the Materials Project or the COD lists a sample in its space group.", "No moments survive from a start with parallel spins.", "The band gap is indirect, from M to Γ. The least direct gap lies at Γ."]}, "run_times": {"relaxation_and_ground_state": ["The learned potential PET-MAD, first guess at the structure, which DFT may not use (34 atoms): 14 s on 4 vCPUs (AMD EPYC).", "r²SCAN single point (34 atoms, 3×3×3 k-mesh, spin-polarised): 17 s on 4 vCPUs (AMD EPYC).", "r²SCAN single point (34 atoms, 5×5×5 k-mesh): 11 s on 16 vCPUs (AMD EPYC).", "r²SCAN relaxation (34 atoms, 3×3×3 k-mesh, 7 steps): 10 s on 16 vCPUs (AMD EPYC).", "r²SCAN single point with band energies, 2 runs (34 atoms, 3×3×3 k-mesh): 10 s (bands at 25 k-points) and 21 s (bands at 48 k-points) on 16 vCPUs (AMD EPYC).", "Together these used 16 vCPU-minutes."]}}